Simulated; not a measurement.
{"formula": "ScSI", "space_group": "Pmmn", "property": "relaxed structure and ground state", "method": {"name": "PBEsol", "program": "VASP 6.6.1", "in_general": "The crystal is relaxed with density functional theory in VASP, a plane-wave PAW code, using PBEsol, a GGA functional, with spin. DFT starts from a learned potential's guess (PET-MAD or PET-OMat) where that lies near the starting structure, and from the starting structure too where the guess goes far. A few collinear magnetic orders are tried wherever a moment survives, and the relaxation keeps the starting symmetry unless such an order lowers it. All this is at 0 K, for perfectly ordered crystals, without zero-point energy, spin–orbit coupling, a Hubbard U or long-range dispersion forces. VASP gives the energies, forces and stresses, and our own optimiser moves the atoms and the cell, with the stress corrected for the finite cutoff.", "caveats": ["Spin–orbit coupling, which is left out, may narrow this gap. In our tests on 207 iodides, pooled over methods from PBE and r²SCAN to hybrids and G₀W₀, it took 0.2 eV off the gap in the median, and up to 0.5."]}, "values": {"volume_Å3_per_atom": 29.37, "density_g_per_cm3": 3.84, "formation_energy_eV_per_atom": -1.67, "band_gap_eV": 1.55, "least_direct_gap_eV": 1.61, "magnetic_order": "none"}, "structure": {"origin_choice": 2, "cell": {"a": 3.854, "b": 5.044, "c": 9.065}, "sites": [["Sc", "2a", 0.25, 0.25, 0.1083], ["S", "2b", 0.25, 0.75, 0.077], ["I", "2b", 0.25, 0.75, 0.6586]], "relaxed_in": "PBEsol", "starting_structure": "a calculated one, made by putting other elements into a structure from the Materials Project or the Crystallography Open Database and relaxing it with the learned potential PET-OMat", "before_relaxation": {"space_group": "Pmmn", "origin_choice": 2, "cell": {"a": 3.927, "b": 5.105, "c": 10.147}, "sites": [["Sc", "2a", 0.25, 0.25, 0.0992], ["S", "2b", 0.25, 0.75, 0.0671], ["I", "2b", 0.25, 0.75, 0.6909]]}}, "notes_on_the_results": {"notes": ["Relaxed ScSI: space group Pmmn, 6 atoms in the primitive cell, 29.37 Å³ per atom, 3.84 g/cm³", "Neighbours: Sc has 4 S (2 at 2.54 and 2 at 2.56 Å) and 2 I at 2.86 Å [ScS₄I₂ octahedron, angles 85 to 98°]. S has 4 Sc (2 at 2.54 and 2 at 2.56 Å). I has 2 Sc at 2.86 Å (85° apart). The shortest Sc–Sc distance is 3.73 Å.", "The strongest bonds, judged by their lengths, form layers, and the shortest contact between those is I–I at 4.28 Å.", "DFT ends in this structure both from the starting structure and from a learned potential's guess.", "Formation energy: −1.670 eV per atom, from hcp Sc (space group P6_3/mmc), orthorhombic S₈ (space group Fddd) and solid I₂ (space group Cmce).", "Magnetism: no moments survive from a start with parallel spins.", "Band gap (PBEsol): 1.55 eV, indirect, from Γ to a point near k = (0.19, 0.01, 0.5). The least direct gap is 1.61 eV, at Γ. Spin–orbit coupling, which is left out, may narrow this gap. In our tests on 207 iodides, pooled over methods from PBE and r²SCAN to hybrids and G₀W₀, it took 0.2 eV off the gap in the median, and up to 0.5. Here k is in the reciprocal axes of the conventional cell."]}, "run_times": {"this_calculation": ["VASP, PBEsol single point, 2 runs (6 atoms, 24 k-points, spin-polarised, light settings): 22 to 35 s each on 16 vCPUs.", "The learned potential PET-OMat, finite-difference Hessian to precondition DFT's relaxation, 4 runs (6 atoms): 8 to 11 s each on 4 vCPUs (AMD EPYC), summing to 37 s.", "VASP, PBEsol relaxation, 4 runs (6 atoms): from 27 s (16 k-points, 3 steps) to 2.0 min (18 k-points, 9 steps) on 16 vCPUs, summing to 5.2 min.", "VASP, PBEsol single point with band energies (6 atoms, 60 k-points, bands at 139 k-points): 75 s on 16 vCPUs (AMD EPYC).", "Together these used 2.0 vCPU-hours."]}}